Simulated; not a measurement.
{"formula": "CaNb2O4", "space_group": "Pbcm", "property": "pair of antisites", "of": {"defect": "Ca and Nb on each other's sites", "charge": 0}, "method": {"name": "r²SCAN supercell, relaxed in a fixed cell", "program": "dft", "known_error": "It wasn't checked against measurement; in seven tests a larger cell changed it by up to 0.34 eV, and may change it by more where the two atoms aren't neighbours or leave their sites."}, "notes": ["Two nearby atoms of unlike elements, from among Ca and Nb, were exchanged in a supercell of 112 atoms that repeats every 11.7 Å, and all atoms were relaxed in the fixed cell.", "Only the neutral defect was calculated, though in a crystal with a gap a charged one may cost less.", "An element's sites are numbered in the order in which the structure lists them.", "The remaining notes are on the crystal's structure and ground state.", "The gap in r²SCAN is typically 20 to 30% too narrow, by our tests."], "structure": {"cell": {"a": 5.058, "b": 11.896, "c": 5.844}, "sites": [["Ca", "4d", 0.1914, 0.0038, 0.25], ["Nb", "4c", 0.3441, 0.25, 0], ["Nb", "4d", 0.1596, 0.7463, 0.25], ["O", "4d", 0.4859, 0.8565, 0.25], ["O", "4d", 0.494, 0.6401, 0.25], ["O", "8e", 0.0075, 0.1378, 0.5043]], "relaxed_in": "r²SCAN", "starting_structure": "a measured one from the Crystallography Open Database"}, "values": {"energy_to_exchange_two_nearby_atoms_eV": 6.72}, "ground_state": {"method": "r²SCAN", "program": "dft", "energy_above_hull_meV_per_atom": 0, "magnetic_order": "none"}, "notes_on_the_results": {"notes": ["The cheapest pair is Ca–Nb2 (3.07 Å), whose exchange takes 6.72 eV.", "The mean distance to the atoms that were nearest to each site goes from 2.36 to 2.26 Å with Nb on Ca's site (6 O, which end at 2.06 to 2.37 Å) and from 2.14 to 2.26 Å with Ca on Nb2's site (6 O).", "The exchanged atoms' moments: Nb +0.8 μB, against +0.0 on its own site. Each is counted in a sphere whose size follows the atom's shortest bond, so part of a change can come from that. The crystal's gap in r²SCAN is 1.52 eV, and the swap leaves 2.0 empty states in it, about 0.7 eV above the valence band, and 1.0 empty states about 0.3 eV above the valence band. Further empty levels lie down to about 0.3 eV under the conduction band.", "A learned potential (PET-OMat) gave DFT its first guesses, and found no other low minimum by pushing the atoms around this pair, leaving aside any in which it goes back. Also relaxed: Ca–Nb1 (3.36 Å), 0.02 eV higher; Ca–Nb2 (3.39 Å), 0.07 eV higher."]}, "run_times": {"this_property": ["The learned potential PET-OMat, relaxations of a supercell with an antisite pair (112 atoms, 3 defect positions): 68 s on 16 vCPUs (AMD EPYC).", "r²SCAN relaxation in a fixed cell, 7 runs (112 atoms, 6 k-points): from 3.5 min (4 steps) to 29 min (spin-polarised, 12 steps) on 16 vCPUs (AMD EPYC), summing to 2.2 h.", "r²SCAN single point, 6 runs (112 atoms, spin-polarised): from 5.1 min (6 k-points) to 14 min (16 k-points) on 16 vCPUs (AMD EPYC), summing to 53 min.", "r²SCAN single point, 2 runs (28 atoms): 8 s (24 k-points) and 14 s (64 k-points) on 4 vCPUs (AMD EPYC).", "Together these used 50 vCPU-hours.", "Its runs, timed or not, include those on the perfect crystal."]}}